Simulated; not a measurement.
{"title": "Diffusion of Au through RhSi, by Rh vacancies", "series": ["Au in silicides, on a metal's site", "Guests in RhSi, on the Rh site"], "method": "Plane-wave PAW DFT in our DFT code, in a neutral periodic cell of the ideal crystal, of fixed size, at 0 K, with no zero-point energy or spin–orbit coupling. The learned potential PET-OMat-S 1.0 proposed starting structures, and gives none of the values. r²SCAN relaxed them with quicker settings: a 2×2×2 k-mesh, a smearing of 0.2 eV, coarser grids, larger cores for a host's late metals, and plane waves that fade out around 390 eV. r²SCAN's energies are single points at those structures, on a 6×6×5 mesh (interpolated from a coarser one) with that cutoff at 450 eV and a search for lower electronic and magnetic states, and are extrapolated from a smearing of 0.1 eV to none. PBEsol, RPBE and optB86b-vdW gave single points on the coarse mesh, with spin only where r²SCAN has moments and with those structures stretched to each one's own lattice, and take r²SCAN's correction for the mesh.", "search": "The potential found 14 forms and tried 68 paths between them. r²SCAN then made 18 relaxations, screened the saddles that could matter by single points, and made 16 climbing-image elastic bands, from bent starts. No saddle's vibrations were calculated. The search allows one vacancy, within 5.2 Å of the guest, and at most one host atom on a wrong site, so it leaves out clusters of vacancies. This is diffusion through the perfect lattice, while in a real film grain boundaries are often much faster.", "definitions": "The migration barrier is the highest saddle of the lowest path found on which the guest can travel without end, over the defect's lowest form. The pair has to travel as a whole, so the vacancy must also get round the guest, or leave it and come back. A binding energy is positive where the two attract. The activation energies are the highest saddle over the lone guest on its site, with and without the cost of making the vacancy, and hold at low temperature while few guests are paired. But where a vacancy costs less than the binding energy, most guests on these sites are paired in equilibrium, so the one with equilibrium vacancies counts from the pair, and equals the migration barrier. Clusters aren't allowed for. A guest that prefers another sort of site has to pay that difference too. A removed host atom goes to a reservoir at either of two limits. Each is where the host meets that pure element (face-centred cubic Rh; diamond-cubic Si) or, if that comes first, where the other element's vacancies cost nothing. Each method has its own limits, which are named as in r²SCAN. These are outer bounds, which ignore antisites, the host's other compounds and any that the guest would form. A relaxation volume is by how much the defect would swell the crystal at a fixed shape (which the bulk modulus also assumes), and directions are on the conventional cell's three axes.", "known_errors": "Against measurements, the main method's activation energies with equilibrium vacancies, taken at a pure element's chemical potential or midway between the two and not at these records' narrower limits, were 51% off on average (2.25 eV, and at worst 101% too high, for Mo in MoSi₂) for 10 cases in TiC, ZrC, NbC, NiAl, MoSi₂, TiSi₂, CoSi₂ and TiN, and 9 were too high. That misses our mark for the values. The other functionals erred alike. The cell's size and the search's limits explain a part. The rest, which wasn't tested, is probably that real samples are off stoichiometry, and diffuse by clusters of defects or along boundaries. So diffusion in a real film may be many decades faster. The barrier wasn't checked apart from the other terms. In tests, a final mesh 1.6 times as dense moved 9 barriers by 0.01 eV on average (0.4% of their size, and 0.03 eV at most), and 21 vacancies' formation energies by 0.03 eV on average (1.4% of their size, and 0.13 eV at most). Cells of twice the size moved 14 barriers by 0.09 eV on average (3.0% of their size, and 0.39 eV at most), and 12 vacancies' formation energies by 0.07 eV on average (2.3% of their size, and 0.29 eV at most). VASP in our DFT code's place moved 7 barriers by 0.01 eV on average (0.3% of their size, and 0.02 eV at most), and 4 vacancies' formation energies by 0.01 eV on average (0.3% of their size, and 0.02 eV at most). The search can miss a lower path or form. Of 53 routes that a test searched again, twice as hard and with other potentials, 4 ended with a saddle or a resting form over 0.1 eV lower, and 2 with one that much higher, by up to 23% of the barrier. Binding energies are less sure in proportion. The denser mesh moved 7 of them by 0.03 eV on average (9% of their size, and 0.06 eV at most), and the larger cells moved 10 by 0.04 eV (10%, and 0.14 eV at most).", "doubts": ["Some of these results are doubtful; see the notes after them."], "host": {"name": "RhSi", "structure": "MnP type", "space_group": "Pnma (62)", "r²SCAN lattice constants, Å": [5.545, 3.092, 6.376], "r²SCAN bulk modulus, GPa": 218, "supercell": "96 sites, at least 11.26 Å from their images", "formation energy, eV per atom": {"r²SCAN": -0.85, "PBEsol": -0.88, "RPBE": -0.79, "optB86b-vdW": -0.78}, "r²SCAN mean Bader charges, e": {"Rh": -0.81, "Si": 0.81}, "r²SCAN chemical potentials, in eV from the pure elements'": {"Rh-rich": {"Rh": 0.0, "Si": -1.69}, "Si-rich": {"Rh": -1.69, "Si": 0.0}}}, "values": {"migration barrier, eV": {"r²SCAN": 3.15, "PBEsol": 3.14, "RPBE": 2.8, "optB86b-vdW": 2.94}, "vacancy's formation energy, eV": {"against pure Rh": {"r²SCAN": 2.96, "PBEsol": 2.87, "RPBE": 2.72, "optB86b-vdW": 2.73}, "Rh-rich": {"r²SCAN": 2.96, "PBEsol": 2.87, "RPBE": 2.72, "optB86b-vdW": 2.73}, "Si-rich": {"r²SCAN": 1.27, "PBEsol": 1.1, "RPBE": 1.14, "optB86b-vdW": 1.16}}, "activation energy with equilibrium vacancies, eV": {"Rh-rich": {"r²SCAN": 5.77, "PBEsol": 5.61, "RPBE": 5.19, "optB86b-vdW": 5.36}, "Si-rich": {"r²SCAN": 4.08, "PBEsol": 3.84, "RPBE": 3.61, "optB86b-vdW": 3.79}}, "binding energy of the lowest pair, eV": {"r²SCAN": 0.34, "PBEsol": 0.41, "RPBE": 0.33, "optB86b-vdW": 0.32}, "activation energy at a fixed concentration of vacancies, eV": {"r²SCAN": 2.81, "PBEsol": 2.74, "RPBE": 2.47, "optB86b-vdW": 2.63}, "r²SCAN binding energy of a pair 4.2 Å apart, partly with the quicker settings, eV": 0.11, "the path's highest hop that moves the guest": {"in which": "the guest moves 2.95 Å", "its top over the lowest pair, eV": {"r²SCAN": 2.68, "PBEsol": 2.65, "RPBE": 2.35, "optB86b-vdW": 2.48}}, "directions": "That barrier is for travel along [0 1 0] or any equivalent. No way in all three dimensions was established. A vacancy that goes further than 5.2 Å from the guest wasn't tried, and might open more directions at that barrier.", "migration barrier within the (0 0 1) plane or any equivalent (an upper bound), eV": {"r²SCAN": 3.28, "PBEsol": 3.3, "RPBE": 2.93, "optB86b-vdW": 3.07}, "agreement": "r²SCAN, PBEsol, RPBE and optB86b-vdW put the migration barrier from 2.80 to 3.15 eV, a spread of 11% of r²SCAN's value."}, "rates": {"about": "Each is log₁₀ of a rate in s⁻¹, as ν exp(−E/kT) with that functional's energy. ν is 3.9 THz, the frequency in a sine-shaped well of the limiting hop's r²SCAN height, length and mass. That leaves out the entropy and the number of equivalent hops, which can add two or more decades, and an error of 0.1 eV is 0.75 decades at 400 °C.", "one pair's passages over the highest saddle": {"100 °C": {"r²SCAN": -29.9, "PBEsol": -29.8, "RPBE": -25.3, "optB86b-vdW": -27.1}, "400 °C": {"r²SCAN": -11.0, "PBEsol": -10.9, "RPBE": -8.4, "optB86b-vdW": -9.4}, "800 °C": {"r²SCAN": -2.2, "PBEsol": -2.2, "RPBE": -0.6, "optB86b-vdW": -1.2}}}, "the lowest form, in r²SCAN": {"form": "The guest is on a site of Rh, 0.09 Å from its centre. Empty site: Rh (2.8 Å from the guest).", "guest's nearest atoms' distances, Å": {"Si": [2.45, 2.45, 2.48, 2.6, 2.64, 2.64], "Rh": [2.89, 2.99, 2.99, 3.15, 3.16]}, "guest's Bader charge, e": -1.03, "guest's Bader volume, Å³": 20.6, "guest's moment, μB": 0.0, "relaxation volume, Å³": 0.0, "atoms around the guest (x y z from it, Å)": "Si -0.99 -1.63 1.54; Si -0.99 1.63 1.54; Si -1.77 0.00 -1.73; Si 1.13 0.00 2.34; Si 1.88 -1.61 -0.94; Si 1.88 1.61 -0.94; Rh 2.83 0.00 0.61; Rh 0.07 1.56 -2.55; Rh 0.07 -1.56 -2.55; Rh 0.09 -3.15 0.00; Rh 0.09 3.15 0.00"}, "the highest saddle, in r²SCAN": {"on a hop in which": "an atom of Rh moves 3.1 Å", "that atom's nearest atoms' distances, Å": {"Si": [2.18, 2.33, 2.41, 2.51], "Rh": [2.66]}, "guest's nearest atoms' distances, Å": {"Si": [2.46, 2.47, 2.5, 2.63, 2.66, 2.69], "Rh": [2.92, 2.98, 3.0, 3.11, 3.16]}, "guest's Bader charge, e": -0.91, "guest's Bader volume, Å³": 20.1, "guest's moment, μB": 0.0, "relaxation volume, Å³": 7.0, "atoms around the guest (x y z from it, Å)": "Si -0.94 1.66 1.57; Si -1.68 -0.02 -1.82; Si -0.84 -1.64 1.69; Si 1.17 0.02 2.35; Si 1.92 -1.58 -0.93; Si 1.92 1.63 -0.94; Rh 2.86 0.03 0.60; Rh 0.13 -1.54 -2.55; Rh 0.12 1.59 -2.54; Rh 0.05 -3.11 0.02; Rh 0.14 3.16 0.01; Rh -2.95 -1.41 0.74"}, "path": {"about": "Energies here are r²SCAN's with the quicker settings, over form A, which is the lowest with the final ones. These hops can be repeated without end, and each round advances the guest by 3.09 Å along [0 1 0] on average.", "forms": {"A": {"energy, eV": 0.0, "form": "The guest is on a site of Rh, 0.09 Å from its centre. Empty site: Rh (2.8 Å from the guest)."}, "B": {"energy, eV": 0.26, "form": "The guest is on a site of Rh, 0.04 Å from its centre. Empty site: Rh (4.2 Å from the guest)."}, "C": {"energy, eV": 0.26, "form": "The guest is on a site of Rh, 0.07 Å from its centre. Empty site: Rh (3.0 Å from the guest)."}}, "hops": [{"from": "A", "to": "B", "in which": "an atom of Rh moves 3.1 Å", "top, eV": 3.12}, {"from": "B", "to": "C", "in which": "an atom of Rh moves 2.8 Å", "top, eV": 2.85}, {"from": "C", "to": "C", "in which": "the guest moves 2.95 Å", "top, eV": 2.66}, {"from": "C", "to": "B", "in which": "an atom of Rh moves 2.8 Å", "top, eV": 2.85}, {"from": "B", "to": "A", "in which": "an atom of Rh moves 3.1 Å", "top, eV": 3.12}]}, "notes_on_the_results": {"doubts": ["A host atom's hop limits the path, and atoms can take wrong sites well under its top. Cycles with two host atoms on wrong sites weren't tried, so the barrier is an upper bound."]}, "run_times": ["r²SCAN relaxation of the perfect supercell, in our DFT code (96 atoms): 36 s on 16 vCPUs (AMD EPYC).", "r²SCAN single points at the full cutoff, on the fine mesh with a search for lower electronic states, and on the coarse mesh, in our DFT code, 10 runs (95 to 96 atoms): 28 to 80 s each on one H100.", "single points in PBEsol, RPBE, optB86b-vdW, in our DFT code, 4 runs (95 to 96 atoms): 8 to 33 s each on one H100.", "relaxations of a reference crystal or molecule in each functional, in our DFT code, 8 runs (1 to 8 atoms): 6 to 69 s each on 8 vCPUs (AMD EPYC, Intel Xeon).", "a search for forms and paths with the learned potential PET-OMat-S 1.0, which only proposes structures (95 atoms): 675 s on 8 vCPUs (AMD EPYC).", "a stretch of the search for the lowest path, which is many r²SCAN relaxations and elastic bands, in our DFT code (95 atoms): 222 s on one H100.", "a search for single sites' forms with the learned potential PET-OMat-S 1.0, which only proposes structures, 2 runs (95 to 96 atoms): 57 to 259 s each on 4 vCPUs (AMD EPYC, Intel Xeon).", "r²SCAN relaxations of one site, in our DFT code, 2 runs (95 to 96 atoms): 40 to 76 s each on 8 vCPUs (AMD EPYC, AMD EPYC 9755)."]}